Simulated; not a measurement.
{"formula": "NbRh3Al2", "space_group": "P4/mmm", "property": "orbital make-up of the electronic states", "method": {"name": "r²SCAN, with Löwdin's projections of the states", "program": "our DFT code", "known_error": "In our tests on 61 crystals, our DFT code and VASP agreed within 0.05 eV on a centre and 1 point on a share nine times in ten, but another choice of orbitals often changes a share by 10 to 60% of itself, and typically moves a centre by 0.1 eV, or by 0.3 for an early metal's d and 0.7 for a metal's p."}, "notes": ["Our DFT code projects the states on free atoms' orbitals, made orthogonal by Löwdin's method, and our own script averages over energy, so counts and shares are approximate.", "A shell's centre is the mean energy of the middle 80% of its filled states, over all its element's atoms, and its marks are the means around their 10% and 90% points. Its count includes its share of the bonds, so a formally empty shell has one too.", "Energies are from the Fermi level, and states are counted down to −12 eV, or −17 for Nb 4d and Al 3p. A shell may have gaps between its marks, so its centre is a mean and needn't be a level. Weight in a distant band can pull a mark far out, and the centre too.", "Densities of states are of both spins, and are converged to about 5%, except beside narrow peaks and in dips. Those at the Fermi level are averaged over about 0.1 eV, so beside a steep edge they take in its tail.", "The rest of the states lies in shells that aren't named, such as most elements' outer s, or in no orbital, as between the atoms. Most metals' empty p shells aren't projected on, so their neighbours' counts and shares take in part of that weight."], "values": {"filled_shells": {"Nb 4d": {"electrons_per_atom": 4.1, "centre_eV": -2.34, "lower_mark_eV": -4.7, "upper_mark_eV": -0.4}, "Rh 4d": {"electrons_per_atom": 8.4, "centre_eV": -3.03, "lower_mark_eV": -5.1, "upper_mark_eV": -1.3}, "Al 3p": {"electrons_per_atom": 2.1, "centre_eV": -4.23, "lower_mark_eV": -7.5, "upper_mark_eV": -1.1}}, "states_at_the_fermi_level_per_eV_per_atom": 0.31, "mean_states_per_eV_per_atom_in_ranges_from_the_fermi_level": {"−1.5 to 0 eV": 0.64, "−0.3 to 0 eV": 0.4, "0 to 0.3 eV": 0.28, "0 to 1.5 eV": 0.43}, "shares_at_the_fermi_level_percent": {"Rh 4d": 41, "Nb 4d": 41, "Al 3p": 10, "the rest": 8}, "states_at_the_fermi_level_per_eV_per_atom_of_its_element": {"Nb 4d": 0.77, "Rh 4d": 0.26, "Al 3p": 0.099}}, "structure": {"cell": {"a": 2.902, "c": 9.98}, "sites": [["Nb", "1a", 0, 0, 0], ["Rh", "1d", 0.5, 0.5, 0.5], ["Rh", "2h", 0.5, 0.5, 0.1929], ["Al", "2g", 0, 0, 0.344]], "relaxed_in": "r²SCAN", "starting_structure": "a calculated one from the Open Quantum Materials Database"}, "ground_state": {"method": "r²SCAN", "program": "our DFT code", "energy_above_hull_meV_per_atom": 0, "magnetic_order": "none"}, "notes_on_the_results": {"notes": ["Within 1.5 eV of the Fermi level the density of states, per eV and atom and averaged over about 0.1 eV, is highest (0.99) at the lower end of that range. Within 1.5 eV of the Fermi level it is lowest (0.26) at +0.55 eV."]}, "run_times": {"this_property": ["Our DFT code, r²SCAN single point with density of states (6 atoms, 576 k-points, 3,703-point k-mesh for the density of states): 23 s on 4 vCPUs (AMD EPYC)."]}}